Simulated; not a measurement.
{"formula": "HfFeIr4Zn2", "space_group": "P4/mmm", "property": "magnetic moments under pressure", "method": {"name": "r²SCAN, from cells of slightly less and more volume with the shape and atoms relaxed, at 0 K", "program": "dft", "known_error": "In our tests of r²SCAN on three strongly magnetic metals, the net moment's fall with pressure was within 12% of the measured one in two of them, but three times too small in YFe₂, and in 29 crystals whose d ln m/d ln V was 1 or more, another meta-GGA found no magnetic order in half, and typically differed by a factor of two in the rest."}, "notes": ["The values leave out spin–orbit coupling.", "The remaining notes are on the crystal's structure and ground state.", "r²SCAN puts the magnetic metals Cr, Fe and Co too low in energy beside many of their compounds, so one that has been made can seem unstable, most of all where that element is among its competing phases.", "r²SCAN can give a metal moments that are too large, or that the real one lacks, and can choose the wrong order."], "values": {"log_moment_slope_with_log_volume": 0.39, "hydrostatic_bulk_modulus_GPa": 238}, "structure": {"cell": {"a": 4.323, "c": 6.172}, "sites": [["Hf", "1a", 0, 0, 0], ["Fe", "1d", 0.5, 0.5, 0.5], ["Ir", "4i", 0, 0.5, 0.2637], ["Zn", "1b", 0, 0, 0.5], ["Zn", "1c", 0.5, 0.5, 0]], "relaxed_in": "r²SCAN", "starting_structure": "a calculated one from the Open Quantum Materials Database"}, "ground_state": {"method": "r²SCAN", "program": "dft", "energy_above_hull_meV_per_atom": 22, "magnetic_order": "ferromagnetic"}, "notes_on_the_results": {"notes": ["With 2% less and more volume (steps of 0.02 in ln V), and the shape and atoms relaxed, in the same magnetic order, the pressure changes by +5.00 and −4.54 GPa, which is a bulk modulus of 238 GPa. Each 1% of volume changes a by 0.34% and c by 0.33%.", "The integral of the spin density's size, which is 0.61 μB per atom, changes by −0.77% when squeezed and by +0.79% when stretched, so d ln m/d ln V is 0.39. The net moment changes by −0.008 and +0.009 μB per formula unit."]}, "run_times": {"this_property": ["r²SCAN relaxation in a fixed cell, 5 runs (8 atoms, 768 k-points, spin-polarised): from 18 s (2 steps) to 27 s (3 steps) on 16 vCPUs (Intel Xeon), summing to 1.9 min."]}}